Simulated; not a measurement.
{"formula": "Nd2MgSnO6", "space_group": "P2_1/c", "property": "large polarons", "method": {"name": "r²SCAN, by Fröhlich's model and Feynman's solution of it, from the band masses, the Born charges and the vibrations at Γ", "program": "our DFT code", "known_error": "In our tests on six simple semiconductors and halides, the electrons' coupling lay within 20% of the value that follows from measurements in five (listed by Devreese, arXiv:cond-mat/0004497) and was half of it in CuCl (whose measured phonon we took from memory), and holes, edges of d or f bands and compounds of Pb, Bi or Po weren't tested; none of those tests used our PAW files with 4f in the core."}, "notes": ["Spin–orbit coupling is left out. Where an edge is made of the levels of Sn, other than s levels, it can change that carrier's mass severalfold, and the other values change with the mass.", "With 4f held in the core, the band edges are those of the other electrons, and the real crystal may have a 4f level between them.", "Masses are in electron masses, at the polar phonons' energy from each band edge, and α is the Fröhlich coupling. The model leaves out short-range forces, which can trap a carrier whatever its α.", "Here k is in the reciprocal vectors of the cell that is given.", "The remaining notes are on the crystal's structure and ground state.", "Nd is calculated as trivalent, with its 4f electrons held in the core, so their moment and levels are left out. Its PAW file is pslibrary's, regenerated with an added f projector that was set by agreement with VASP.", "The gap in r²SCAN is usually too narrow, but the 4f levels that are left out, above all Pr's and Tb's, can really lie inside a wide gap, and make the real one narrower still.", "The ground state's values with spin–orbit coupling are our DFT code's without it, plus the changes that VASP finds in r²SCAN, since our DFT code can't add it with our PAW files that hold 4f electrons in the core."], "values": {"electron_frohlich_coupling": 1.92, "electron_polaron_binding_meV": 127, "electron_polaron_mass_m_e": 0.74, "hole_frohlich_coupling": null, "hole_polaron_binding_meV": null, "hole_polaron_mass_m_e": null, "mean_longitudinal_polar_phonon_meV": 65}, "structure": {"cell": {"a": 5.538, "b": 5.748, "c": 9.663, "beta": 124.67}, "sites": [["Nd", "4e", 0.2337, 0.056, 0.7494], ["Mg", "2a", 0, 0, 0], ["Sn", "2d", 0.5, 0, 0.5], ["O", "4e", 0.1494, 0.2003, 0.4471], ["O", "4e", 0.2464, 0.7045, 0.4453], ["O", "4e", 0.3533, 0.0347, 0.2514]], "relaxed_in": "r²SCAN", "starting_structure": "a calculated one from the Open Quantum Materials Database"}, "ground_state": {"method": "r²SCAN", "program": "our DFT code", "energy_above_hull_meV_per_atom": 0, "magnetic_order_without_4f_moments": "none"}, "notes_on_the_results": {"notes": ["ε∞ is 4.11 and ε₀ is 17.1, and 1/ε∞ − 1/ε₀, as a mean over directions, is 0.185. The longitudinal polar modes that screen most lie between 38 and 81 meV.", "Electrons, at Γ: the conductivity mass is 0.51, and α uses ⟨√m⟩² = 0.50. Summed over the polar modes, α is 1.92, and with a mean phonon of 65 meV the length √(ħ/2mω) is 10.9 Å. The polaron is bound by 127 meV, and its mass is 0.74.", "Holes, at the zone-boundary point k = (0.5, 0, 0): the conductivity mass is 5.6, and α uses ⟨√m⟩² = 5.0. Summed over the polar modes, α is 6.07, and with a mean phonon of 65 meV the length √(ħ/2mω) is 3.4 Å. The polaron is bound by 440 meV, and its mass is 47. With the band's anisotropy, the coupling adds to the polaron's mass, to first order, as α = 6.77 would in a round band. By direction and band, the masses run from about 2.8 to 11 or more, so one mass stands for them only roughly. The polaron's binding and mass are unsure, since so strongly coupled a carrier may well trap itself and hop, which a large polaron's model doesn't describe. Many carriers would lie further from the edge than the band was followed, so the conductivity mass and the polaron's mass are rough. None of these numbers for the holes counts as a value, since in some directions their band turns back short of the energy at which its mass is fitted, so that the fitted masses jump from one direction to the next, and since in r²SCAN another valley at a point near k = (0.44, 0.42, −0.44), or a flat stretch of the band, lies within 0.05 eV of their edge, and the model leaves that out.", "Each band within 0.12 eV of an edge is calculated out to 0.4 Å⁻¹ from it, and interpolated smoothly between the calculated directions. The conductivity mass is from the carriers' mean squared speed in those bands, by Boltzmann's weights. Their kT is set to two fifths of the phonons' energy, so that a parabolic band's current would be carried at that energy.", "For the coupling and the range of masses, a band is taken as a parabola in each direction, which understates α and the polaron's mass where it flattens further out. Where it doesn't reach the phonons' energy, the parabola is fitted where it comes nearest to that, and is rough. In the coupling, a split-off band counts by its Boltzmann factor at 300 K, or is left out if it's over 0.04 eV away and flat in some direction. A polaron's mass is the conductivity mass times the factor that Feynman's whole solution gives for the ellipsoid that best fits its band."]}, "run_times": {"this_property": ["Our DFT code, r²SCAN DFPT Γ-point phonons, permittivity and Born charges with their ground state (20 atoms, 36 k-points, 144-point k-mesh for the field's response in a reduced basis): 9.2 min on 16 vCPUs (AMD EPYC).", "Our DFT code, r²SCAN single point with band energies, 2 runs (20 atoms, 36 k-points, bands at 105 k-points): 13 to 17 s each on 16 vCPUs (AMD EPYC).", "Our DFT code, r²SCAN single point with band energies, 2 runs (20 atoms, 36 k-points): 13 s (bands at 15 k-points) and 17 s (bands at 22 k-points) on 4 vCPUs (AMD EPYC).", "Together these used 2.6 vCPU-hours."]}}